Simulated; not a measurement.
{"formula": "La3Si2", "space_group": "P4/mbm", "property": "relaxed structure and ground state", "method": {"name": "r²SCAN", "program": "dft", "in_general": "The crystal is relaxed with density functional theory in a plane-wave PAW code, using r²SCAN, a meta-GGA functional, with spin. DFT starts from a learned potential's guess (PET-MAD or PET-OMat) where that lies near the starting structure, and from the starting structure too where the guess goes far. A few collinear magnetic orders are tried wherever a moment survives, and the relaxation keeps the starting symmetry unless such an order lowers it. All this is at 0 K, for perfectly ordered crystals, without zero-point energy, spin–orbit coupling, a Hubbard U or long-range dispersion forces."}, "values": {"volume_Å3_per_atom": 28.28, "density_g_per_cm3": 5.55, "formation_energy_eV_per_atom": -0.704, "cohesive_energy_eV_per_atom": 4.93, "band_gap_eV": 0.0, "magnetic_order": "ferromagnetic", "net_spin_moment_μB_per_formula_unit": 0.73, "largest_atomic_spin_moment_μB": 0.12}, "structure": {"cell": {"a": 7.954, "c": 4.471}, "sites": [["La", "2a", 0, 0, 0], ["La", "4h", 0.1763, 0.6763, 0.5], ["Si", "4g", 0.3915, 0.8915, 0]], "relaxed_in": "r²SCAN", "starting_structure": "a calculated one from the Materials Project", "before_relaxation": {"space_group": "P4/mbm", "cell": {"a": 7.956, "c": 4.459}, "sites": [["La", "2a", 0, 0, 0], ["La", "4h", 0.1759, 0.6759, 0.5], ["Si", "4g", 0.391, 0.891, 0]]}}, "notes_on_the_results": {"notes": ["Relaxed La₃Si₂: space group P4/mbm, 10 atoms in the primitive cell, 28.28 Å³ per atom, 5.55 g/cm³", "Neighbours: La1 has 4 Si at 3.23 Å and 8 La at 3.69 Å. La2 has 6 Si (4 at 3.23 and 2 at 3.30 Å) and 5 La (4 at 3.69 and 1 at 3.97 Å). Si has 1 Si at 2.44 Å and 8 La (6 at 3.23 and 2 at 3.30 Å).", "Formation energy: −0.704 eV per atom, from double hcp La (space group P6_3/mmc) and Si (space group Fd-3m).", "Cohesive energy: 4.93 eV per atom, from free atoms. The elements' own are La 3.93, Si 4.67. The calculated values leave out spin–orbit coupling, which lowers the cohesive energy of this crystal by 0.05 eV per atom, to 4.88. That estimate has only the changes in the elements' own cohesive energies.", "Magnetism: undecided, since the lowest states are too close to rank with confidence. One has no moments, and the results here are for another, which is ferromagnetic, with a net moment of 0.73 μB per formula unit (μ₀M = 0.060 T). The moments within atomic spheres, whose radii are about 0.4 of each atom's shortest bond and so grow with it, are La1 0.12, La2 0.09 μB. DFT often gives a metal weak moments that the real one lacks, so these may not be real.", "No state is clearly lower than this one, of those found from eight collinear starts. On the structure relaxed from parallel spins, rougher runs with fewer k-points give the states these energies in meV per La: parallel, 0; no moments, +3.1. With each relaxed and with the full k-points, the best other state lies 3.7 meV per La higher. One rougher run, whose opposed spins are slight within the atomic spheres, ended 1.3 meV per La above parallel spins, and isn't counted among the other states.", "Band gap (r²SCAN): none, so it is a metal. The density of states at the Fermi level, averaged over about 0.1 eV, is 0.80 per eV per atom. Its spin polarisation is 33%, in favour of the majority spin."]}, "run_times": {"this_calculation": ["r²SCAN single point, 7 runs (10 atoms): from 9 s (128 k-points, light settings) to 49 s (128 k-points, spin-polarised, light settings) on 4 vCPUs, summing to 2.4 min.", "r²SCAN single point, 6 runs (spin-polarised): from 12 s (20 atoms, 64 k-points, light settings) to 29 s (10 atoms, 128 k-points, light settings) on 16 vCPUs, summing to 2.1 min.", "r²SCAN relaxation, 3 runs (10 atoms): from 9 s (160 k-points, 4 steps) to 19 s (160 k-points, spin-polarised, 5 steps) on 16 vCPUs, summing to 40 s.", "r²SCAN single point with band energies (10 atoms, 350 k-points, bands at 90 k-points, spin-polarised): 29 s on 16 vCPUs (AMD EPYC).", "Together these used 62 vCPU-minutes."]}}